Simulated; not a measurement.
{"material": "amorphous In₆₄Sn₃₁Zn₅ oxide", "family": "amorphous oxide semiconductors", "design": {"base": "In", "second": "Sn", "second_percent": 31, "third": "Zn", "third_percent": 5, "fourth": null, "fourth_percent": 0}, "nominal_atomic_percent": {"In": 24.33, "O": 61.98, "Sn": 11.79, "Zn": 1.9}, "method": "One cell of this glass, which learned potentials quenched from the melt and DFT then relaxed. One cell's values scatter about the glass's. Springs kept the hot anions from pairing. So fast a quench leaves more disorder than a real glass has, and the composition may really crystallise or unmix. VASP then calculated the cells in r²SCAN+rVV10 at one k-point, without spin. A cell counts as relaxed if no force is over 0.15 eV/Å. A learned potential proposes how the ions follow a strain or a field, and directions in which it slides are pinned. That can leave one cell's modulus a fifth too high. The moduli are Voigt's averages, an upper bound. Neighbours are counted within 1.32 times the cation's usual distance to its three nearest anions, and their means are over the cations. The mean bond length averages each kind of bond's median. The formation energy is from the elements' crystals and molecules, whose runs had their own cutoff and k-meshes, with no correction. The electrons' responses are plain r²SCAN's. The spectrum is of independent electrons on a finer mesh, with the empty bands raised by HSE06's shift. Tauc's line is fitted where α is 30,000 to 200,000 per cm, and no gap is given where it ends well below the cells' lowest transitions. The index is at 633 nm, from ε∞ in a finite field, with that spectrum's dispersion.", "check_against_measurements": {"summary": "Against measurements on dense films and bulk glasses of oxides and oxynitrides, this method's mean error, and its root-mean-square error in a change, were: density 1% low and 5% (45 cases); Young's modulus 18% low and 21% (29 cases); index 1% high and 3% (34 cases); dielectric constant κ 3% low and 37% (76 cases); Tauc gap 13% low and 23% (31 cases, and 1 with no value). Over amorphous materials of all sorts, they were 1% high and 2% for 50 bond lengths, and 1% high and 13% for 53 coordination numbers. No formation energy or thermal conductivity was compared.", "properties": {"density": {"bar": "met", "least_change_taken_as_resolved": "12%"}, "Young's modulus": {"bar": "missed, with an error in a change of 21% (23% among films), against a bar of 11% and 64% for predicting no change", "least_change_taken_as_resolved": "26%"}, "refractive index": {"bar": "missed, with an error in a change of 4.1% among films, against a bar of 3.5% and 19% for predicting no change", "least_change_taken_as_resolved": "7%"}, "dielectric constant κ": {"bar": "missed, with an error in a change of 37% (45% among films), against a bar of 15% and 90% for predicting no change", "least_change_taken_as_resolved": "57%"}, "mean bond length": {"bar": "missed, with an error in a change of 2.7% among films, against a bar of 2% and 22% for predicting no change", "least_change_taken_as_resolved": "4%"}, "mean coordination number": {"bar": "missed, with an error in a change of 13% (15% among films), against a bar of 10% and 69% for predicting no change", "least_change_taken_as_resolved": "17%"}}}, "atoms_in_the_cell": {"In": 24, "O": 60, "Sn": 11, "Zn": 2}, "density_g_per_cm3": 6.779, "youngs_modulus_gpa": 115.639, "mean_coordination": 5.757, "mean_bond_length_angstrom": 2.128, "formation_energy_ev_per_atom": -1.765, "bulk_modulus_gpa": 100.189, "shear_modulus_gpa": 44.217, "failures": [], "structure_from_the_learned_potential": {"cubic_cell_side_angstrom": 10.769, "positions_angstrom": {"In": [[0.256, 2.497, 9.706], [8.704, 7.513, 5.101], [5.351, 8.683, 0.239], [2.595, 8.637, 4.45], [5.712, 9.033, 5.378], [0.964, 7.001, 9.372], [6.471, 0.985, 0.33], [0.956, 1.849, 1.779], [3.921, 5.666, 9.52], [10.036, 5.156, 1.713], [3.421, 7.911, 7.551], [6.641, 6.807, 7.644], [7.93, 2.329, 7.943], [8.741, 7.427, 10.601], [4.054, 0.221, 2.577], [0.951, 5.972, 6.268], [2.791, 2.971, 4.485], [7.635, 9.77, 2.802], [8.689, 10.116, 7.497], [2.618, 0.341, 7.01], [3.075, 6.309, 1.858], [5.31, 3.456, 2.368], [2.327, 10.108, 10.301], [8.726, 2.335, 2.389]], "O": [[10.213, 8.715, 0.911], [5.84, 2.408, 9.235], [0.965, 6.375, 2.322], [4.572, 1.747, 1.084], [1.166, 1.457, 8.049], [4.337, 9.689, 7.054], [3.564, 0.665, 9.231], [8.426, 0.427, 1.272], [1.852, 8.852, 8.801], [10.407, 6.674, 7.716], [6.309, 10.162, 9.804], [2.706, 6.916, 5.611], [3.959, 7.369, 3.416], [7.764, 5.426, 0.975], [9.284, 4.136, 3.406], [4.121, 10.026, 4.407], [8.974, 6.8, 2.773], [5.692, 4.979, 8.421], [1.139, 4.061, 5.465], [1.97, 2.845, 0.175], [10.341, 1.245, 3.254], [7.349, 2.465, 3.987], [4.959, 7.556, 9.06], [3.313, 3.665, 8.663], [5.901, 10.354, 1.855], [0.648, 0.475, 0.128], [9.408, 9.358, 3.899], [7.586, 8.521, 6.654], [9.875, 0.476, 6.247], [7.37, 8.302, 1.112], [5.211, 7.086, 6.133], [1.203, 9.507, 3.177], [6.98, 0.644, 7.176], [2.531, 6.548, 10.72], [10.738, 7.266, 4.831], [6.565, 3.22, 6.357], [4.426, 1.591, 6.624], [2.417, 6.167, 8.054], [3.495, 9.492, 1.048], [10.262, 5.984, 10.5], [6.887, 10.58, 4.631], [2.489, 1.538, 2.959], [7.025, 2.885, 1.13], [1.536, 1.477, 5.414], [4.837, 4.286, 0.235], [9.221, 1.038, 9.186], [0.106, 3.883, 8.208], [7.942, 5.787, 6.015], [1.499, 9.658, 5.927], [5.181, 6.77, 1.174], [4.763, 2.095, 3.909], [3.55, 4.599, 3.123], [9.124, 3.078, 6.31], [6.194, 5.143, 3.644], [10.202, 3.101, 0.976], [3.993, 4.265, 5.793], [9.192, 9.055, 9.242], [7.745, 6.25, 9.242], [6.886, 7.969, 3.88], [8.396, 3.712, 9.339]], "Sn": [[6.867, 6.653, 2.322], [0.282, 2.6, 6.609], [6.096, 1.47, 5.294], [4.836, 3.43, 7.416], [10.647, 8.0, 2.826], [3.78, 2.486, 10.193], [9.621, 10.399, 10.639], [7.999, 4.125, 4.953], [6.797, 4.395, 10.27], [4.36, 5.882, 4.706], [0.193, 10.69, 4.66]], "Zn": [[9.474, 5.219, 8.613], [5.355, 0.096, 8.293]]}}, "structure_relaxed_by_dft": {"cubic_cell_side_angstrom": 10.807, "positions_angstrom": {"In": [[0.253, 2.495, 9.744], [8.722, 7.54, 5.111], [5.372, 8.713, 0.229], [2.595, 8.678, 4.471], [5.723, 9.063, 5.397], [0.984, 6.973, 9.416], [6.5, 0.995, 0.334], [0.973, 1.861, 1.787], [3.954, 5.678, 9.549], [10.057, 5.18, 1.714], [3.439, 7.947, 7.584], [6.669, 6.818, 7.667], [7.975, 2.321, 7.96], [8.769, 7.468, 10.637], [4.073, 0.223, 2.577], [0.957, 6.012, 6.293], [2.826, 2.972, 4.516], [7.655, 9.804, 2.808], [8.706, 10.135, 7.515], [2.631, 0.355, 7.022], [3.078, 6.349, 1.878], [5.32, 3.481, 2.362], [2.335, 10.156, 10.327], [8.762, 2.34, 2.398]], "O": [[10.219, 8.76, 0.93], [5.848, 2.384, 9.24], [0.957, 6.426, 2.318], [4.588, 1.755, 1.078], [1.171, 1.464, 8.072], [4.35, 9.731, 7.073], [3.563, 0.667, 9.241], [8.455, 0.43, 1.273], [1.873, 8.837, 8.872], [10.461, 6.691, 7.758], [6.306, 10.213, 9.845], [2.714, 6.947, 5.629], [3.975, 7.399, 3.437], [7.778, 5.442, 0.989], [9.322, 4.152, 3.42], [4.129, 10.063, 4.413], [8.997, 6.824, 2.777], [5.728, 4.99, 8.446], [1.181, 4.091, 5.508], [1.986, 2.822, 0.159], [10.384, 1.243, 3.251], [7.398, 2.464, 4.012], [4.98, 7.58, 9.098], [3.343, 3.674, 8.685], [5.928, 10.408, 1.863], [0.647, 0.472, 0.136], [9.426, 9.394, 3.911], [7.598, 8.538, 6.673], [9.88, 0.457, 6.258], [7.376, 8.325, 1.117], [5.226, 7.106, 6.159], [1.194, 9.541, 3.198], [7.008, 0.636, 7.193], [2.515, 6.446, 10.77], [10.761, 7.291, 4.855], [6.607, 3.222, 6.379], [4.439, 1.605, 6.626], [2.453, 6.186, 8.078], [3.514, 9.528, 1.036], [10.283, 6.011, 10.546], [6.892, 10.612, 4.64], [2.508, 1.549, 2.973], [7.054, 2.896, 1.139], [1.527, 1.496, 5.43], [4.874, 4.294, 0.225], [9.264, 1.053, 9.23], [0.11, 3.898, 8.258], [7.967, 5.805, 6.029], [1.503, 9.713, 5.946], [5.18, 6.797, 1.182], [4.796, 2.114, 3.909], [3.556, 4.624, 3.145], [9.179, 3.097, 6.329], [6.217, 5.16, 3.658], [10.245, 3.114, 0.984], [4.038, 4.277, 5.816], [9.199, 9.102, 9.279], [7.766, 6.282, 9.284], [6.904, 7.999, 3.894], [8.404, 3.721, 9.357]], "Sn": [[6.873, 6.679, 2.329], [0.305, 2.64, 6.645], [6.122, 1.477, 5.301], [4.874, 3.434, 7.442], [10.668, 8.036, 2.843], [3.798, 2.483, 10.213], [9.654, 10.441, 10.68], [8.035, 4.135, 4.971], [6.833, 4.422, 10.31], [4.37, 5.905, 4.729], [0.178, 10.736, 4.677]], "Zn": [[9.497, 5.238, 8.644], [5.375, 0.117, 8.318]]}}, "run_times": ["melt and quench on the learned potential PET-MAD-S 1.6 (with VASP's single points, to correct its pressure), 6 runs (97 to 100 atoms): 4,933 to 8,087 s each on 16 vCPUs (AMD EPYC).", "r²SCAN+rVV10 relaxation in VASP, 6 runs (97 to 100 atoms): 784 to 2,851 s each on 16 vCPUs (AMD EPYC).", "r²SCAN response to a field in VASP, 4 runs (97 to 100 atoms): 1,413 to 3,471 s each on 16 vCPUs (AMD EPYC, Intel Xeon).", "r²SCAN+rVV10 force constants in VASP, 4 runs (97 to 100 atoms): 1,428 to 2,173 s each on 16 vCPUs (AMD EPYC).", "r²SCAN+rVV10 elastic constants in VASP, 6 runs (97 to 100 atoms): 1,950 to 3,828 s each on 16 vCPUs (AMD EPYC, Intel Xeon).", "HSE06 levels in VASP, 4 runs (97 to 100 atoms): 194 to 368 s each on 16 vCPUs (AMD EPYC, Intel Xeon).", "r²SCAN optical spectrum in VASP, 4 runs (97 to 100 atoms): 1,862 to 2,182 s each on 16 vCPUs (AMD EPYC)."]}